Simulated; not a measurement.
{"formula": "Na", "space_group": "Im-3m", "property": "the elastic constants, and the bulk, shear and Young's moduli", "method": {"name": "small strains, starting from the crystal as relaxed in r²SCAN+D4", "program": "our DFT code", "run_in": "r²SCAN+D4", "as_run": ["Our DFT code strained the relaxed crystal, in r²SCAN+D4."], "in_general": "The cell is strained slightly along each independent direction, its atoms are relaxed, and the elastic constants are read from the stresses, in the ground state's own method and magnetic order. The moduli are Hill's means for a dense polycrystal at 0 K. They say how a perfect crystal gives at first, and nothing of when it yields or breaks. Our DFT code, VASP or ABINIT gives the forces and stresses, and our own scripts fit the constants to them. Outside our DFT code they also relax the atoms, and they correct VASP's stress for its cutoff."}, "notes": ["Our DFT code strained the relaxed crystal, in r²SCAN+D4."], "caution": "Some of these results are doubtful; see the notes after them.", "structure": {"cell": {"a": 4.22}, "sites": [["Na", "2a", 0, 0, 0]], "relaxed_in": "r²SCAN+D4", "starting_structure": "a measured one from the Crystallography Open Database"}, "values": {"bulk_modulus_in_GPa": 8, "shear_modulus_in_GPa": 3, "Young's_modulus_in_GPa": 8}, "notes_on_the_results": {"notes": ["Elastic constants in GPa (atoms relaxed under strains of about 2%): C₁₁ = 8.8, C₁₂ = 7.2, C₄₄ = 6.4.", "A polycrystal, by Hill's mean: bulk modulus 7.8 GPa, shear modulus 2.9 GPa, Young's modulus 7.8 GPa, Poisson's ratio 0.33. The crystal is so anisotropic that the mean is only a rough guide, since Reuss's and Voigt's bounds put the shear modulus between 1.7 and 4.2 GPa.", "A scan of these strained cells with the program dftd4 found no sharp step in D4."]}, "run_times": {"this_calculation": ["Our DFT code, r²SCAN+D4 relaxation in a fixed cell for the elastic constants, 2 runs (1 atom, 22×22×22 k-mesh, 1 step): 5 to 6 s each on 16 vCPUs (AMD EPYC).", "Our DFT code, r²SCAN+D4 relaxation in a fixed cell for the elastic constants (1 atom, 22×22×22 k-mesh, 1 step): 5 s on 4 vCPUs (Intel Xeon).", "dftd4, D4 dispersion coefficients under strain (1 atom): 1 s on 4 vCPUs (AMD EPYC).", "Together these used 3.3 vCPU-minutes."]}}